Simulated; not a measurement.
{"formula": "Na6CdCl8", "space_group": "Fm-3m", "property": "point defect", "of": {"defect": "S on Cl's site", "site": ["Cl", "24e", 0.2361, 0, 0]}, "method": {"name": "r²SCAN supercell at one k-point, searched from several starting structures in PBEsol, corrected for its size, and set against HSE06's band edges", "program": "VASP 6.6.1, with our DFT code for the band edges and the permittivity, and pydefect 0.10.1 for the correction", "known_error": "Twenty-four acceptors' levels were 0.26 eV from measured ones on average, and mostly too deep; formation energies were 0.5 eV off for Schottky and Frenkel pairs, nearly all in halides, and a like calculation of neutral oxygen vacancies was 0.8 eV off."}, "notes": ["The remaining notes are on the crystal's structure and ground state.", "The gap of a halide in r²SCAN is typically 25 to 35% too narrow, by our tests."], "caution": "Some of these results are doubtful; see the notes after them.", "values": {"host_band_gap_eV": 5.6, "stable_charges": [3, 2, 1, 0, -1], "transition_levels": [{"charges": "+3/+2", "above_valence_band_eV": 0.6, "below_conduction_band_eV": 5.0}, {"charges": "+2/+1", "above_valence_band_eV": 0.84, "below_conduction_band_eV": 4.76}, {"charges": "+1/0", "above_valence_band_eV": 1.59, "below_conduction_band_eV": 4.01}, {"charges": "0/-1", "above_valence_band_eV": 2.54, "below_conduction_band_eV": 3.06}], "formation_energy_with_fermi_level_at_valence_band_top_eV": {"+3": -1.05, "+2": -0.45, "+1": 0.39, "0": 1.98, "-1": 4.52}, "formation_energy_with_fermi_level_in_mid_gap_eV": 1.72, "growth_for_these_energies": {"favours_the_defect": "most", "chemical_potentials_from_elements_at_0_K_eV": {"S": 0.0, "Cl": -1.3}, "in_equilibrium_with": ["elemental S", "solid NaCl from the Materials Project", "solid CdS from the Materials Project"]}, "unpaired_electrons": {"+3": 0, "+2": 1, "+1": 0, "0": 1, "-1": 0}, "capture_of_a_carrier": {"charge_before": 0, "captures": "electron", "zero_phonon_line_eV": 3.06, "relaxation_energy_eV": 1.14, "mean_phonon_energy_meV": 23, "huang_rhys_factor": 48.8, "classical_barrier_to_nonradiative_capture_eV": 0.81, "emission_peak_if_radiative_eV": 1.92, "emission_width_at_300_K_eV": 0.59}}, "structure": {"cell": {"a": 11.217}, "sites": [["Na", "24d", 0, 0.25, 0.25], ["Cd", "4a", 0, 0, 0], ["Cl", "8c", 0.25, 0.25, 0.25], ["Cl", "24e", 0.2361, 0, 0]], "relaxed_in": "r²SCAN", "starting_structure": "a calculated one from the Materials Project"}, "ground_state": {"method": "r²SCAN", "program": "our DFT code", "energy_above_hull_meV_per_atom": 0, "magnetic_order": "none"}, "notes_on_the_results": {"notes": ["Charges from +3 to −1 were calculated, in a supercell of 60 atoms whose images lie 11.2 Å apart. There, at one mean-value k-point, away from Γ, VASP relaxed 22 defect structures with PBEsol, and then, with r²SCAN, the best at each charge that the defect held. A relaxation stops, often at its first step in the second functional, once it is predicted to gain under 4 meV more in the first or 8 meV in the second, and that gain is counted. One that runs out of steps may have up to 50 meV left. The size correction (after Kumagai and Oba) uses a static permittivity of 5.4. Of two sites it is on the one that is lowest at a charge of −1, by 0.52 eV in PBEsol. Its other charges were started only there, and on another site its levels may differ.", "Aligned by the mean electrostatic potential, HSE06's valence-band top lies 0.55 eV below r²SCAN's, and its conduction-band bottom 0.19 eV above r²SCAN's, whose gap is 4.86 eV with the supercell's settings. Unless it is said below, a deep level stays put while those edges move, so its depth changes by that edge's shift.", "At a charge of −1, it has 1 Cd at 2.42 Å and 4 Na at 2.72 Å, where Cl had 1 Cd at 2.65 Å and 4 Na at 2.81 Å. At a charge of 0, with one unpaired electron and 82% of the atoms' spin on one S, it has 1 Cd at 2.62 Å and 4 Na at 2.80 to 3.01 Å, where Cl had 1 Cd at 2.65 Å and 4 Na at 2.81 Å. At a charge of +1, it has 1 Cl at 2.09 Å, 3 Na at 2.80 to 2.87 Å and 1 Cd at 2.82 Å, where Cl had 1 Cd at 2.65 Å and 4 Na at 2.81 Å (of which 1 Na is now 3.10 Å away), and one Cl atom has moved 2.1 Å towards the defect's site. At a charge of +2, with one unpaired electron and 69% of the atoms' spin on one S, it has 1 Cl at 2.02 Å, where Cl had 1 Cd at 2.65 Å and 4 Na at 2.81 Å (of which 4 Na are now 3.51 to 4.06 Å away and 1 Cd is now 5.31 Å away), and lies 2.4 Å off the site. At a charge of +3, it has 3 Cl at 2.08 to 2.43 Å, where Cl had 1 Cd at 2.65 Å and 4 Na at 2.81 Å (of which 4 Na are now 3.89 to 4.05 Å away and 1 Cd is now 5.53 Å away), and lies 2.6 Å off the site, and 3 Cl atoms have moved 0.6 to 0.7 Å towards the defect's site.", "At a charge of 0 the defect can capture an electron from the conduction-band bottom, which frees 3.06 eV. The atoms then move, by 4.8 amu^½ Å in mass-weighted distance, and give 1.14 eV to phonons, so the emission peaks at 1.92 eV. Of that relaxation, 0.38 eV is the correction for the cell's size, mostly for the ions' polarisation beyond it. The motion and its forces are only those within the cell. By the forces that set off that motion, the phonons' mean energy is 23 meV, and so the Huang–Rhys factor is 49. That makes the band 0.38 eV wide at half its height in the cold, and 0.59 eV at 300 K. The two states' parabolas cross 0.81 eV up, which is the classical barrier to capture without light. Any error in HSE06's gap passes into these energies. Stiff modes rule the phonons' mean energy, so the Huang–Rhys factor is a lower bound. The electron is taken from its band's edge, though by this method it first traps itself in this crystal, by 0.87 eV, which would lower the zero-phonon line by as much. In our tests in GaN, this method's emission peaks were 0.15 to 0.9 eV too low.", "Cl₂ is taken as no richer than at 1000 K and 1 bar, and all else is at 0 K. With the Fermi level less than 0.35 eV above the valence-band top, or less than 1.08 eV below the conduction-band bottom, its energy is below zero, so it would form until it had pushed the Fermi level back.", "The size correction reaches 2.4 eV, so the energy at a charge of +3 is less sure. By this method, the last hole at a charge of +3 and +2 is bound hardly more deeply, if at all, than one that traps itself in the perfect crystal, which gains 0.76 eV with its self-interaction avoided. So it may belong or pass to the host, and those charges may not be stable. The charge +2 is stable by only 0.12 eV, which is within this method's error, so it may not be stable at all. At a charge of +2 and +3 it has moved so far that it is really an interstitial beside a vacancy. Only the nearest neighbours are listed, so longer bonds may be left out. HSE06 often makes so wide a gap too narrow, by a few tenths of an eV or, in the widest, by over 2 eV, so levels may lie further from one edge or both than is given, and one just inside the true gap may be missed. The edges' error also passes into the formation energies of charged states, and of those with a shallow or localised carrier."]}, "run_times": {"this_property": ["Our DFT code, r²SCAN single point (15 atoms, 3×3×3 k-mesh): 8 s on 4 vCPUs (AMD EPYC).", "Our DFT code, HSE06 single point (15 atoms, 16 k-points): 18 s on 16 vCPUs (AMD EPYC).", "Our DFT code, r²SCAN single point with band energies (15 atoms, 4×4×4 k-mesh, bands at 4 k-points): 8 s on 4 vCPUs (AMD EPYC).", "Our DFT code, r²SCAN DFPT Γ-point phonons, permittivity and Born charges with their ground state (15 atoms, 3×3×3 k-mesh, further k-points of its own for the field's response): 25 s on 16 vCPUs (AMD EPYC).", "pydefect, finite-size charge corrections, 25 runs: 2 to 3 s each on 4 vCPUs, summing to 58 s.", "Its runs, timed or not, include those on the perfect crystal, and any on an element, but not those behind its hull of competing phases."]}}